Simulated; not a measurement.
{"formula": "CaPdF6", "space_group": "R-3", "property": "orbital make-up of the electronic states", "method": {"name": "r²SCAN, with Löwdin's projections of the states", "program": "our DFT code", "known_error": "In our tests on 61 crystals, our DFT code and VASP agreed within 0.05 eV on a centre and 1 point on a share nine times in ten, but another choice of orbitals often changes a share by 10 to 60% of itself, and typically moves a centre by 0.1 eV, or by 0.3 for an early metal's d and 0.7 for a metal's p."}, "notes": ["Our DFT code projects the states on free atoms' orbitals, made orthogonal by Löwdin's method, and our own script averages over energy, so counts and shares are approximate.", "A shell's centre is the mean energy of the middle 80% of its filled states, over all its element's atoms, and its marks are the means around their 10% and 90% points. Its count includes its share of the bonds, so a formally empty shell has one too.", "What a shell has below the lowest energy that is counted, as in the 2s bands of N, O and F, is left out, so its count can be short.", "Energies are from the valence-band top, and states are counted down to −12 eV. A shell may have gaps between its marks, so its centre is a mean and needn't be a level. Weight in a distant band can pull a mark far out, and the centre too.", "The shares of the highest filled and the lowest empty state are means over any states that are degenerate with them. Those within 0.3 eV can differ, since a flatter band nearby can outweigh that state.", "The rest of the states lies in shells that aren't named, such as most elements' outer s, or in no orbital, as between the atoms. Most metals' empty p shells aren't projected on, so their neighbours' counts and shares take in part of that weight.", "The empty d shell of Ca is projected on for the shares, and not for the counts.", "The d shell of Ca is wide enough to take in part of the neighbours' states, so its weight in the filled states can be too high.", "The remaining notes are on the crystal's structure and ground state.", "In our tests on compounds of Rh, Ir, Pd, Pt or Au with oxygen or a halogen, the gap in r²SCAN was typically 30 to 50% narrower than HSE06's, which may itself be too wide."], "structure": {"cell": {"a": 5.187, "c": 14.651}, "sites": [["Ca", "3a", 0, 0, 0], ["Pd", "3b", 0, 0, 0.5], ["F", "18f", 0.0375, 0.3656, 0.2433]], "relaxed_in": "r²SCAN", "starting_structure": "a measured one from the Crystallography Open Database"}, "values": {"filled_shells": {"Pd 4d": {"electrons_per_atom": 7.5, "centre_eV": -3.24, "lower_mark_eV": -5.7, "upper_mark_eV": -0.1}, "F 2p": {"electrons_per_atom": 5.6, "centre_eV": -2.48, "lower_mark_eV": -4.8, "upper_mark_eV": -0.9}}, "shares_within_0.3_eV_of_the_valence_band_top_percent": {"F 2p": 53, "Pd 4d": 44, "Ca 3d": 1, "the rest": 2}, "shares_within_0.3_eV_of_the_conduction_band_bottom_percent": {"Pd 4d": 50, "F 2p": 43, "Ca 3d": 1, "the rest": 5}, "shares_of_the_highest_filled_state_percent": {"F 2p": 57, "Pd 4d": 42, "the rest": 2}, "shares_of_the_lowest_empty_state_percent": {"Pd 4d": 51, "F 2p": 39, "Ca 3d": 4, "the rest": 6}}, "ground_state": {"method": "r²SCAN", "program": "our DFT code", "energy_above_hull_meV_per_atom": 0, "magnetic_order": "none"}, "run_times": {"this_property": ["Our DFT code, r²SCAN single point with density of states, 2 runs (8 atoms, 6×6×6 k-mesh, 13×13×13 k-mesh for the density of states): 7 s each on 16 vCPUs (AMD EPYC).", "Of these, the runs added for the analysis of the shells used 1.9 vCPU-minutes.", "Of these, the runs added for the analysis of the band edges used 1.9 vCPU-minutes."]}}